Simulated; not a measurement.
{"film": "amorphous In–Ga oxide (In:Ga = 3:1)", "defect": "an oxygen vacancy", "method": "Plane-wave PAW DFT in VASP 6.6.1, with the potentials In_d, Ga_d_GW, Zn, O and H, at 450 eV, in a periodic amorphous cell of about 72 metal atoms, made self-consistent at the one k-point (¼, ¼, ¼). Each run begins with a rough one in PBEsol, which in a charged cell gives a BRMIX warning, as it starts from neutral atoms. Every run is a single point at a structure that r²SCAN relaxed in our DFT code, in a cell that a learned potential had quenched. A defect's structure is a minimum from a search about one site. It needn't be the lowest there, nor its charge the stable one. The cell has one defect for about 100 O, and a uniform background cancels any charge. Its O are matched to the perfect film's by the least movement, which also names any vacant site, and a distance from the defect is from the nearest of that site and its H. The O K edge is the absorption of X-rays by one O's 1s electron, in the dipole approximation, as the mean of three polarisations. The cell is made self-consistent, without spin, with a whole 1s electron or half of one taken from that O and from the cell, in the meta-GGA r²SCAN or LAK. With that density held, the empty levels are found at four special k-points. A line's energy is its level, plus the cost in total energy of the whole hole in the same functional, plus one constant for each method, which puts crystalline ZnO's highest peak at 537.6 eV, the median of seven published spectra, which span 1.1 eV. Lines are Gaussians, 1 eV wide at half height, and there are no vibrations or excitations of a second electron. Everything is for 528 to 548 eV. The edge is where the cross-section first reaches 0.25 Mb, the mean energy is weighted by it, and a peak is a maximum that stands out by 3% of the highest. An initial-state shift is the depth of r²SCAN's 1s level with no hole, less the mean in the perfect cell. For that, the levels of the half of the atoms that lie furthest from the defect are aligned with the perfect cell's. The O is the hydroxyl's, or at a vacancy the one within 4 Å whose level the vacancy changes most, up or down. It's compared with the O at the same site of the perfect film. A film's spectrum would be the mean over all its O. In, Ga and Zn count as bonded to O within 2.65, 2.35 and 2.5 Å, and to H within 2.45, 2.2 and 2.25, and H to O within 1.3.", "film's_making": "The film is modelled by 8 cubic, periodic and stoichiometric cells of 180 atoms, with no surface and no hydrogen of their own. A learned potential cooled each from a melt, at 10 K/ps from 1,900 to 700 K, at no pressure. r²SCAN relaxed the cells to zero pressure, though a cube keeps a shear stress of about 1 GPa, and aged them: it put a vacancy (neutral, and +2) or a proton at each O, or a hydride beside each metal atom, relaxed, undid that and relaxed again, and kept any form that was over 0.04 eV lower with no O–O or metal–metal bond. A wider search can still find lower ones. A sputtered or ALD film isn't made so, and its structure may differ.", "known_errors": "At three sites in r²SCAN with a whole hole, a 3×3×3 mesh in place of the four k-points changed the cross-section by 1% on average, and moved the edge and peaks by at most 0.1 eV, though a faint peak can come or go. No larger cell was tried, and no second code has repeated a spectrum.", "lab_check": "Six measured peaks of crystalline β-Ga₂O₃, In₂O₃ and Mg(OH)₂ were compared with our nearest ones. On the scale that we had fixed beforehand, from the highest peaks of ZnO and MgO, r²SCAN's with a whole hole were 1.0 eV off on average, or 30% of the peaks' spacing, which misses our bar of 15%. That matched different peaks of MgO, so after seeing the spectra we set the scale here on ZnO alone. On it the miss is 0.5 eV (15%) with a whole hole in either functional, which is no fresh test. Half a hole does as well on the oxides, but gives no separate first peak in the hydroxide. The heights weren't checked, and we found no measured spectrum of a film like these or of a defect.", "series": "O K edges: oxygen vacancies in amorphous In–Ga oxide (In:Ga = 3:1)", "cell": {"name": "cell 6, site 129", "atoms_with_no_defect": "In54 Ga18 O108", "side_Å": 13.28, "film's_density_g/cm³": 6.51}, "charge": "0", "metals_about_the_vacant_site_in_the_perfect_film": "In4", "atoms_within_4_Å_of_the_defect_or_described_below,_by_their_numbers_in_this_cell,_xyz_in_Å": "the vacant site: 0.00 0.00 0.00; In 38: -0.76 -1.64 0.39; In 50: 1.75 0.31 1.02; In 53: -1.65 1.43 1.06; In 4: -0.33 0.89 -2.40; O 129: 0.44 2.08 1.48; O 72: -1.15 2.21 -0.95; O 96: -2.33 -0.62 1.37; O 149: 1.48 1.74 -1.66; O 144: -2.10 -0.29 -2.01; O 112: 2.72 -1.20 -0.23; O 92: 0.55 -3.12 -0.41; O 94: 0.30 -1.15 -3.03; In 14: 0.75 3.19 -0.39; O 102: 1.72 -1.86 2.30; In 42: 1.81 -2.29 -1.93; O 153: -1.89 -3.00 -0.92; O 80: -0.79 -2.97 2.10; O 98: 3.50 1.41 0.39; O 130: -3.69 1.37 -0.04", "about_this_form": ["In r²SCAN this form's highest filled level lies over the conduction edge or within 0.3 eV of it, so in a larger cell the band may take its electrons."], "O": "atom 72", "is": "the most changed O within 4 Å", "neighbours_(and_how_many_O_each_metal_has)": "In at 2.12 Å (5 O), In at 2.21 Å (5 O), In at 2.21 Å (6 O), In at 2.23 Å (6 O)", "from_the_defect_Å": 2.67, "in_the_perfect_film": "In at 2.12 Å (6 O), In at 2.17 Å (6 O), In at 2.20 Å (5 O), In at 2.24 Å (7 O)", "moved_from_there_Å": 0.13, "initial-state_shift_in_r²SCAN_eV": 0.17, "of_which_the_change_from_the_perfect_film_eV": 0.35, "absorption_in_the_perfect_film": {"cross-section_in_Mb_at_every_0.5_eV_from_528_eV": {"r²SCAN, whole hole": "0.00 0.00 0.00 0.00 0.01 0.03 0.07 0.15 0.30 0.52 0.82 1.16 1.10 0.70 0.50 0.44 0.47 0.59 0.73 0.85 0.93 0.91 0.80 0.75 0.77 0.68 0.56 0.48 0.41 0.39 0.37 0.33 0.31 0.29 0.28 0.26 0.24 0.24 0.26 0.27 0.27", "r²SCAN, half a hole": "0.00 0.00 0.00 0.01 0.03 0.06 0.12 0.21 0.33 0.51 0.82 1.22 1.14 0.74 0.52 0.48 0.55 0.68 0.79 0.94 1.07 1.03 0.92 0.96 1.01 0.94 0.80 0.66 0.57 0.50 0.44 0.41 0.38 0.36 0.33 0.29 0.29 0.30 0.30 0.30 0.32", "LAK, whole hole": "0.00 0.00 0.00 0.00 0.01 0.03 0.07 0.16 0.29 0.48 0.76 1.10 1.10 0.74 0.52 0.44 0.47 0.57 0.70 0.81 0.89 0.87 0.75 0.69 0.73 0.66 0.55 0.48 0.42 0.40 0.37 0.33 0.30 0.28 0.28 0.26 0.24 0.24 0.26 0.26 0.27"}, "peaks_in_eV_(and_Mb)": {"r²SCAN, whole hole": "533.7 (1.21), 538.2 (0.94)", "r²SCAN, half a hole": "533.7 (1.27), 538.1 (1.08), 539.9 (1.01)", "LAK, whole hole": "533.7 (1.18), 538.2 (0.90), 540.0 (0.73)"}, "edge_eV": {"r²SCAN, whole hole": 531.85, "r²SCAN, half a hole": 531.68, "LAK, whole hole": 531.87}, "mean_energy_eV": {"r²SCAN, whole hole": 538.33, "r²SCAN, half a hole": 538.54, "LAK, whole hole": 538.34}}, "absorption_with_the_defect": {"cross-section_in_Mb_at_every_0.5_eV_from_528_eV": {"r²SCAN, whole hole": "0.00 0.00 0.00 0.00 0.01 0.03 0.10 0.25 0.47 0.70 0.95 1.10 0.92 0.62 0.54 0.48 0.46 0.49 0.57 0.73 0.86 0.87 0.77 0.66 0.66 0.63 0.57 0.51 0.44 0.39 0.39 0.37 0.36 0.33 0.29 0.28 0.28 0.28 0.29 0.31 0.31", "r²SCAN, half a hole": "0.00 0.00 0.00 0.01 0.04 0.09 0.19 0.34 0.51 0.73 1.04 1.20 0.97 0.72 0.59 0.52 0.52 0.57 0.69 0.86 0.99 0.98 0.87 0.84 0.84 0.81 0.76 0.65 0.55 0.50 0.47 0.46 0.44 0.37 0.35 0.33 0.32 0.32 0.34 0.34 0.32", "LAK, whole hole": "0.00 0.00 0.00 0.00 0.01 0.04 0.11 0.25 0.45 0.67 0.90 1.07 0.91 0.64 0.55 0.48 0.45 0.47 0.54 0.71 0.82 0.82 0.72 0.62 0.63 0.60 0.55 0.50 0.44 0.40 0.39 0.38 0.36 0.32 0.28 0.28 0.28 0.28 0.29 0.30 0.30"}, "peaks_in_eV_(and_Mb)": {"r²SCAN, whole hole": "533.5 (1.10), 538.3 (0.88)", "r²SCAN, half a hole": "533.4 (1.20), 538.2 (1.01)", "LAK, whole hole": "533.5 (1.07), 538.2 (0.83)"}, "edge_eV": {"r²SCAN, whole hole": 531.51, "r²SCAN, half a hole": 531.22, "LAK, whole hole": 531.49}, "mean_energy_eV": {"r²SCAN, whole hole": 538.34, "r²SCAN, half a hole": 538.41, "LAK, whole hole": 538.35}}, "change_from_the_perfect_film_eV": {"edge": {"r²SCAN, whole hole": -0.34, "r²SCAN, half a hole": -0.46, "LAK, whole hole": -0.38}, "mean energy": {"r²SCAN, whole hole": 0.01, "r²SCAN, half a hole": -0.13, "LAK, whole hole": 0.01}}, "run_times": ["r²SCAN ground state, with core levels and field gradients, in VASP, 2 runs (179 to 180 atoms): 853 to 855 s each on 16 vCPUs (AMD EPYC).", "r²SCAN single point with a core hole, and its absorption at that density, in VASP, 2 runs (179 to 180 atoms): 1,858 to 2,279 s each on 16 vCPUs (AMD EPYC).", "r²SCAN single point with half a core hole, and its absorption at that density, in VASP, 2 runs (179 to 180 atoms): 1,758 to 3,008 s each on 16 vCPUs (Intel Xeon).", "LAK single point with a core hole, and its absorption at that density, in VASP, 2 runs (179 to 180 atoms): 1,969 to 2,760 s each on 16 vCPUs (AMD EPYC, Intel Xeon).", "LAK ground state, with core levels and field gradients, in VASP, 2 runs (179 to 180 atoms): 756 to 806 s each on 16 vCPUs (AMD EPYC, Intel Xeon)."]}